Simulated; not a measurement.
{"formula": "NaTl2GdF6", "space_group": "I4/m", "property": "band gap", "method": {"name": "HSE06, without phonons or spin–orbit coupling, but for the values that name the coupling", "program": "dft", "known_error": "In our tests on ten halides of Tl or Pb, HSE06 without spin–orbit coupling missed the measured gap by 0.3 eV on average, either way."}, "notes": ["That is with the moments along c, and is only an estimate, since a magnet's band edges may be other states in the two methods.", "Coordinates of k are in the reciprocal axes of the conventional cell.", "The remaining notes are on the crystal's structure and ground state.", "r²SCAN can choose the wrong magnetic order, or give one to a crystal that really has none."], "caution": "The crystal's structure or ground state is in some doubt; see the notes after the results.", "structure": {"cell": {"a": 6.219, "c": 9.008}, "sites": [["Na", "2a", 0, 0, 0], ["Tl", "4d", 0, 0.5, 0.25], ["Gd", "2b", 0, 0, 0.5], ["F", "4e", 0, 0, 0.254], ["F", "8h", 0.2013, 0.3059, 0]], "relaxed_in": "r²SCAN", "starting_structure": "a calculated one, made by putting other elements into a structure from the Materials Project or the Crystallography Open Database and relaxing it with the learned potential PET-OMat"}, "values": {"band_gap_eV": 5.34, "gap_type": "direct", "valence_top_at": "zone-boundary point k = (0.5, 0.5, 0)", "conduction_bottom_at": "zone-boundary point k = (0.5, 0.5, 0)", "least_direct_gap_eV": 5.34, "band_gap_with_spin_orbit_eV": 5.11}, "ground_state": {"method": "r²SCAN", "program": "dft", "energy_above_hull_meV_per_atom": 58, "band_gap_eV": 4.63, "band_gap_with_spin_orbit_eV": 4.41, "magnetic_order": "ferromagnetic", "kind_of_order_is_decided_in_this_method": false}, "notes_on_the_results": {"notes": ["Both edges belong to the majority spin.", "The gap with spin–orbit coupling is HSE06's, less the 0.23 eV that the coupling takes from the gap in r²SCAN on this structure.", "The remaining notes are on the crystal's structure and ground state.", "The magnetic order is undecided, since the lowest states are too close to rank with confidence."]}, "run_times": {"this_property": ["HSE06 single point with band energies, 2 runs (10 atoms, 3×3×3 k-mesh, spin-polarised): 15 s (bands at 1 k-point) and 23 s (bands at 5 k-points) on 16 vCPUs (Intel Xeon)."]}}